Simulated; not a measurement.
{"material": "amorphous As₂₈Ge₂₁Te₂₉Se₂₂", "nominal_atomic_percent": {"As": 28.0, "Ge": 21.0, "Se": 22.0, "Te": 29.0}, "how_its_cells_were_made": "A learned potential (a NEP) cooled 6 melts of about 100 atoms (starting temperature 1200 K) at 0.7 K/ps, under 0.3 GPa, and another, PET-MAD, annealed them. VASP, in r²SCAN+rVV10 without spin, then relaxed each glass's atoms and volume at 0 K. The melts were cooled under a load, which was chosen to bring six trial glasses near their measured densities. So fast a quench leaves more disorder than a real glass has, and the composition may really crystallise or unmix.", "cell": "Number 1 of 6. One cell's values scatter about the glass's.", "atoms_in_the_cell": {"As": 28, "Ge": 21, "Se": 22, "Te": 29}, "structure": {"method": "A learned potential's quench, last relaxed in r²SCAN+rVV10 by our DFT code.", "cubic_cell_side_angstrom": 14.535, "positions_angstrom": {"As": [[5.25, 10.95, 8.51], [0.5, 6.19, 3.25], [0.6, 8.6, 10.66], [6.4, 4.14, 11.11], [11.75, 4.53, 6.66], [7.31, 12.87, 3.48], [10.66, 12.41, 9.9], [7.89, 0.88, 0.99], [11.48, 5.63, 4.45], [0.16, 2.64, 13.39], [4.41, 8.98, 10.88], [8.17, 11.46, 0.14], [6.41, 5.24, 4.12], [8.77, 12.94, 8.23], [1.41, 6.69, 9.32], [5.53, 1.3, 12.1], [2.16, 11.18, 5.33], [8.89, 10.8, 6.98], [9.82, 0.11, 2.32], [9.31, 12.18, 2.27], [13.52, 4.44, 12.1], [6.87, 6.58, 10.65], [8.79, 0.03, 4.57], [14.47, 12.22, 5.06], [0.7, 13.14, 2.81], [3.27, 2.09, 12.71], [9.58, 7.19, 4.74], [2.46, 8.55, 12.35]], "Ge": [[7.12, 11.21, 5.27], [1.17, 5.01, 11.09], [6.0, 2.28, 1.82], [7.74, 4.18, 13.13], [2.06, 14.5, 12.28], [11.89, 8.33, 9.43], [11.94, 9.83, 12.46], [6.14, 8.85, 2.28], [11.57, 1.0, 6.71], [13.02, 8.86, 1.2], [5.03, 0.15, 9.95], [7.61, 13.68, 13.77], [9.16, 2.69, 14.46], [2.36, 7.83, 3.51], [13.83, 8.2, 6.66], [8.41, 6.04, 2.85], [13.29, 7.32, 4.47], [1.83, 0.89, 5.16], [10.02, 5.01, 10.32], [14.41, 11.93, 14.2], [1.51, 9.26, 6.71]], "Se": [[5.29, 13.7, 13.27], [13.18, 11.89, 12.17], [0.65, 13.94, 6.58], [12.55, 12.16, 8.38], [8.05, 7.83, 1.28], [13.86, 6.29, 8.14], [8.22, 3.53, 9.66], [6.33, 9.02, 4.65], [2.35, 10.19, 3.17], [0.46, 9.71, 0.2], [14.3, 0.64, 12.11], [2.9, 13.59, 10.19], [11.05, 9.75, 0.15], [5.36, 12.26, 6.49], [2.09, 12.77, 13.95], [4.74, 7.05, 9.48], [12.56, 9.37, 3.46], [10.17, 10.02, 10.78], [10.13, 6.72, 8.67], [11.85, 9.42, 7.1], [13.2, 12.86, 1.51], [0.43, 0.96, 3.21]], "Te": [[3.62, 1.31, 1.8], [5.73, 11.11, 1.04], [9.56, 6.06, 12.68], [2.54, 2.91, 10.34], [11.08, 1.21, 13.55], [4.5, 3.65, 7.2], [4.13, 7.26, 1.7], [1.97, 10.34, 8.97], [13.21, 2.66, 5.42], [12.82, 7.38, 12.27], [12.49, 0.16, 9.03], [5.51, 1.15, 7.54], [13.01, 2.42, 0.8], [6.8, 12.53, 10.06], [9.67, 2.86, 6.61], [1.75, 3.18, 6.44], [6.2, 8.09, 12.66], [7.24, 9.24, 8.24], [2.72, 6.02, 12.91], [3.1, 7.33, 5.96], [8.85, 0.08, 11.74], [7.07, 2.71, 4.11], [13.76, 6.38, 0.97], [10.95, 13.31, 5.45], [12.17, 3.44, 10.11], [7.92, 5.77, 6.24], [10.17, 4.28, 1.79], [4.01, 14.42, 4.12], [5.87, 4.47, 0.4]]}}, "density": {"method": "The volume that VASP's r²SCAN+rVV10 gave after the learned potential's quench.", "known_error": "It was about 4% under the measured density in 32 chalcogenide glasses and films.", "g_per_cm3": 4.9}, "thermal_conductivity": {"method": "Calculated by the harmonic theory of Allen and Feldman, in r²SCAN+rVV10 without spin, by our plane-wave PAW DFT code. That relaxed the cell's atoms again at its volume, to 0.003 eV/Å, and found its force constants by perturbation theory, at 300 eV and Γ. They were interpolated to 4×4×4 wavevectors, with the long-ranged forces of the Born charges. A mode's diffusivity sums its couplings to the others by the heat flux, and we gave that sum's delta function a Gaussian's standard deviation of 0.38 meV, which is four spacings of the lower half of the modes. The modes have Bose–Einstein statistics, and the structure is frozen at every temperature. Anharmonicity, the long free paths of sound waves, any electrons' heat and a film's interfaces are left out.", "known_error": "It usually reads low, and it failed its check on changes. For about 35 chalcogenide glasses and films at room temperature, it gave a median of about 0.75 of the measured value, and 0.6 to 1.15 for eight in ten. Most bulk selenides read about 0.7, as did Ge₂Sb₂Te₅, the best-measured film, while one laboratory's films and two Te-rich glasses mostly read high. It followed the changes among bulk Ge–Ga–Se glasses, but among like tellurides it did worse than assuming none. Other temperatures are unchecked, and many such glasses soften or crystallise below 600 K.", "at_300_k_w_per_m_k": 0.144, "along_x_y_and_z_at_300_k_w_per_m_k": [0.141, 0.135, 0.157], "by_temperature_w_per_m_k": {"100 K": 0.132, "150 K": 0.139, "200 K": 0.142, "250 K": 0.143, "300 K": 0.144, "400 K": 0.145, "500 K": 0.145, "600 K": 0.146}}, "dielectric_response": {"method": "Perturbation theory in r²SCAN+rVV10 by our DFT code, on one shifted k-point, with the ions' part from the harmonic modes at Γ. One soft mode can dominate that part in a cell.", "known_error": "These weren't checked against measurements, and defect levels in a quenched cell's gap can inflate them. In 99 chalcogenide cells the electronic constant was a median 6% above that of a method in VASP, and the static one 9%. In this cell, the program warned that the k-points may be too few for this response.", "electronic_dielectric_constant": 11.7, "static_dielectric_constant": 17.4, "mean_born_charges_e": {"As": 0.5, "Ge": 2.08, "Se": -1.64, "Te": -0.75}}, "run_times": ["r²SCAN+rVV10 relaxation, perturbation theory with a field and Allen–Feldman sums in our DFT code (100 atoms): 1,173 s on 16 vCPUs (AMD EPYC)."]}